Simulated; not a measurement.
{"formula": "Pd6PtGa", "space_group": "P4/mmm", "property": "Bader charges", "method": {"name": "r²SCAN, with Bader's analysis of the density", "program": "our DFT code", "known_error": "In our tests on over 100 crystals, our DFT code's and VASP's mean charges of an element differed by 0.01 e in the median, and by about 0.3 e at most, in perchlorates, where our DFT code's match a calculation with all the electrons."}, "notes": ["Sites are numbered by element in the order of the structure's list, and are given only where an element's atoms differ by 0.05 e or more.", "A Bader charge is not an oxidation state: in a salt it's usually smaller, and in an alloy it also counts how the atoms share the space.", "Our own script averages the atoms' charges, and gives any maximum of the density on a bond between two like atoms of a non-metal or metalloid to those atoms.", "Electrons between the atoms, as in an electride, count as an atom's unless the density has a maximum there.", "The values leave out spin–orbit coupling."], "values": {"mean_charges_e": {"Pd": -0.08, "Pt": -0.25, "Ga": 0.72}, "charges_of_unlike_sites_e": {"Pd1": 0.04, "Pd2": -0.17, "Pd3": -0.09}, "mean_basin_volumes_Å3": {"Pd": 14.9, "Pt": 17.2, "Ga": 11.6}}, "structure": {"cell": {"a": 3.921, "c": 7.701}, "sites": [["Pd", "1a", 0, 0, 0], ["Pd", "1b", 0, 0, 0.5], ["Pd", "4i", 0, 0.5, 0.2575], ["Pt", "1c", 0.5, 0.5, 0], ["Ga", "1d", 0.5, 0.5, 0.5]], "relaxed_in": "r²SCAN", "starting_structure": "a calculated one from the Alexandria database"}, "ground_state": {"method": "r²SCAN", "program": "our DFT code", "energy_above_hull_meV_per_atom": 28, "magnetic_order": "none"}, "run_times": {"this_property": ["Our DFT code, r²SCAN single point with Bader charges (8 atoms, 810 k-points): 24 s on 4 vCPUs (AMD EPYC)."]}}